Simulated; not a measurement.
{"conductor": "Cu (fcc)", "space_group": "Fm-3m (225)", "shape": "a free-standing (110) film", "atoms_in_the_bare_cut's_repeat": "Cu6", "cover_on_the_upper_face": "N", "nominal_thickness_nm_at_r²SCAN's_lattice": 0.76, "series": ["The (110) films of Cu (fcc), with N on the upper face", "Covers on the 0.76 nm (110) film of Cu (fcc)"], "about": "The ballistic conductance counts the channels that are open along the current, with the atoms at rest. It's the most that this perfect periodic structure could pass, with ideal contacts, and isn't a resistivity: a real line conducts far less once it's longer than a mean free path, and roughness can scatter its surface's states most.", "method": "Plane-wave PAW DFT in VASP, in r²SCAN, PBEsol and RPBE, at 450 eV, with the datasets N and Cu, about 13 Å of vacuum and no dipole correction. The structure is r²SCAN's, and in PBEsol and RPBE it's scaled evenly to that method's own bulk volume, without being relaxed again. The self-consistent run, which gives the work function, has a Gaussian smearing of 0.06 eV, and k-points that span 96 Å or more. In its fixed potential we took the bands and their slopes at 408 k-points in r²SCAN, on a mesh that is 2 times as fine near the Fermi level. Our own script then continued each level linearly across its cell of that mesh, found the chemical potential at 300 K, and averaged the number of open channels over the electrons' energies. The bulk's values are calculated likewise, along the same direction. The nominal thickness is that of a layer that holds the conductor's atoms at the bulk's mean volume for an atom. The adsorption energy is over the bare film and half of a molecule of N2, at 0 K and with no zero-point energy, so a negative one binds. 1 fΩ m² is 10⁻¹⁵ Ω m², and one quantum is 77.5 µS.", "structure_found_by": "It's a flat cut through the crystal. It keeps r²SCAN's bulk lattice along its plane, in the shortest repeat. PBEsol relaxed all its atoms, both as cut and from a shaken start with no symmetry. The shaken one ended no lower, to within 4 meV, so r²SCAN then relaxed the other. Longer repeats and other packings weren't searched, so it needn't be the lowest form, and a real film might reconstruct or break up. One N atom in each 2 of those repeats was then set on the upper face at 6 places in turn, and the whole film was shaken and relaxed in PBEsol. Those ended up to 0.20 eV apart, and r²SCAN relaxed the lowest, in any symmetry that it nearly had and that cost it no energy. It did the same for the next that was over 0.02 eV higher, and this is the lower of the two. Other coverages, other orders and starts beneath the face weren't tried. The cover has one atom in every 2 repeats of the bare film, or 5.5 per nm². It's perfectly ordered, so it changes the bands but scatters nothing. Its atoms lie 4.4 Å apart, in rows that are 4.1 Å apart and run at 55° to [1-10] and 35° to [001]. r²SCAN's relaxation has 0.1 eV of smearing, and k-points that span 40 Å or more. With those it also tried a start with parallel moments and one with mixed signs. No moment of 0.1 μB stayed that lowers the cell by 3 meV, so the final runs start with no spin.", "tests": "Our sums gave free electrons' exact conductance within 1% in one, two and three dimensions, but they can miscount at a node or a small gap, usually upwards, unless the mesh there is very fine. Several metals' bulk conductances are within about 1% of those that a second code, our DFT code, gave by another method, and CoSi's and CuAl2's within 3%. A finer mesh moved most tested bulks' by at most about 1%. In seven films, of Cu, Ru, Mo, NiAl, MoP, CoSi and NbAs, a cutoff of 600 eV, 5 Å more vacuum, denser k-points or a finer mesh for the bands moved r²SCAN's conductance by at most 1.1%, its excess energy by 0.4% and its work function by 0.03 eV (0.7%). ", "lab_check": "The conductance hasn't been checked against measurements. The work functions missed our check, on 24 clean faces of ten elements, in films of 1.5 nm or more, against Derry, Kern and Worth's recommended values (as arXiv:1902.07811 quotes them). On average r²SCAN's were 0.28 eV (5.9%) off, PBEsol's 0.20 eV (4.2%) and RPBE's 0.41 eV (8.7%), mostly too low, where our mark was 5%. Their changes between faces were 38 to 43% off, against a mark of 35%, though about 89% had the right sign.", "results": {"r²SCAN": {"ballistic_conductance_along": {"[1-10]": {"in_quanta_of_2e2_over_h_per_nm_of_width": 4.05, "per_area_of_the_cross_section_per_fOhm_m2": 0.413, "the_bulk's_per_fOhm_m2": 1.17, "over_the_bulk's": 0.352, "over_the_bare_film's": 0.311, "quanta_with_the_chemical_potential_shifted_by_eV": {"-0.2": 5.88, "-0.1": 4.96, "+0.1": 4.29, "+0.2": 5.62}, "conductivity_over_the_bulk's_if_all_states_had_one_lifetime": 0.189}, "[001]": {"in_quanta_of_2e2_over_h_per_nm_of_width": 4.84, "per_area_of_the_cross_section_per_fOhm_m2": 0.494, "the_bulk's_per_fOhm_m2": 1.11, "over_the_bulk's": 0.446, "over_the_bare_film's": 0.47, "quanta_with_the_chemical_potential_shifted_by_eV": {"-0.2": 6.12, "-0.1": 5.64, "+0.1": 4.99, "+0.2": 5.81}, "conductivity_over_the_bulk's_if_all_states_had_one_lifetime": 0.321}}, "density_of_states_at_the_chemical_potential_per_eV_and_atom_of_the_conductor": 0.203, "the_bulk's_density_of_states": 0.282, "mean_of_the_two_faces'_work_functions_eV": 4.55, "adsorption_energy_eV_per_atom": 1.0}, "PBEsol": {"lengths_scaled_by": 0.9966, "ballistic_conductance_along": {"[1-10]": {"in_quanta_of_2e2_over_h_per_nm_of_width": 4.1, "per_area_of_the_cross_section_per_fOhm_m2": 0.42, "the_bulk's_per_fOhm_m2": 1.18, "over_the_bulk's": 0.355, "over_the_bare_film's": 0.312, "quanta_with_the_chemical_potential_shifted_by_eV": {"-0.2": 6.19, "-0.1": 5.13, "+0.1": 4.82, "+0.2": 6.3}, "conductivity_over_the_bulk's_if_all_states_had_one_lifetime": 0.194}, "[001]": {"in_quanta_of_2e2_over_h_per_nm_of_width": 4.77, "per_area_of_the_cross_section_per_fOhm_m2": 0.489, "the_bulk's_per_fOhm_m2": 1.12, "over_the_bulk's": 0.437, "over_the_bare_film's": 0.462, "quanta_with_the_chemical_potential_shifted_by_eV": {"-0.2": 6.34, "-0.1": 5.77, "+0.1": 5.33, "+0.2": 6.14}, "conductivity_over_the_bulk's_if_all_states_had_one_lifetime": 0.305}}, "density_of_states_at_the_chemical_potential_per_eV_and_atom_of_the_conductor": 0.212, "the_bulk's_density_of_states": 0.295, "mean_of_the_two_faces'_work_functions_eV": 4.64, "adsorption_energy_eV_per_atom": 0.86}, "RPBE": {"lengths_scaled_by": 1.0272, "ballistic_conductance_along": {"[1-10]": {"in_quanta_of_2e2_over_h_per_nm_of_width": 4.05, "per_area_of_the_cross_section_per_fOhm_m2": 0.402, "the_bulk's_per_fOhm_m2": 1.12, "over_the_bulk's": 0.36, "over_the_bare_film's": 0.325, "quanta_with_the_chemical_potential_shifted_by_eV": {"-0.2": 5.87, "-0.1": 4.82, "+0.1": 4.57, "+0.2": 5.94}, "conductivity_over_the_bulk's_if_all_states_had_one_lifetime": 0.194}, "[001]": {"in_quanta_of_2e2_over_h_per_nm_of_width": 4.57, "per_area_of_the_cross_section_per_fOhm_m2": 0.454, "the_bulk's_per_fOhm_m2": 1.05, "over_the_bulk's": 0.432, "over_the_bare_film's": 0.464, "quanta_with_the_chemical_potential_shifted_by_eV": {"-0.2": 5.89, "-0.1": 5.59, "+0.1": 5.16, "+0.2": 5.81}, "conductivity_over_the_bulk's_if_all_states_had_one_lifetime": 0.294}}, "density_of_states_at_the_chemical_potential_per_eV_and_atom_of_the_conductor": 0.241, "the_bulk's_density_of_states": 0.309, "mean_of_the_two_faces'_work_functions_eV": 4.38, "adsorption_energy_eV_per_atom": 1.46}}, "agreement_on_the_conductance_per_area": {"[1-10]": {"range_across_methods_as_percent_of_their_mean": 4, "it_is": "below the bulk's in every method"}, "[001]": {"range_across_methods_as_percent_of_their_mean": 8, "it_is": "below the bulk's in every method"}}, "inside_the_film": {"about": "In r²SCAN. The shares of the conductance along [1-10] weigh each state by its projections on the atoms' spheres, which favour d orbitals.", "layers": 6, "spacings_of_the_top_layers_in_the_bulk_and_here_A": [[1.264, 1.214], [1.264, 1.333], [1.264, 1.216]], "the_cover": {"atoms_per_nm2": 5.5, "height_over_the_conductor's_highest_atom_A": 0.26, "bonds_within_1.25_times_its_shortest_A": {"Cu": [1.85, 1.85, 1.95, 1.95]}, "percent_of_the_conductance": 7.1}, "percent_of_the_conductance_by_layer_from_the_top": [["Cu2", 11.9], ["Cu2", 13.3], ["Cu2", 14.5], ["Cu2", 20.4], ["Cu2", 16.2], ["Cu2", 16.6]]}, "structure_in_r²SCAN": {"repeat_A": [[2.5284, 3.5756, 0.0], [-2.5284, 3.5756, 0.0]], "currents'_directions": {"[1-10]": [1.0, 0.0, 0.0], "[001]": [0.0, 1.0, 0.0]}, "atoms_A": [["Cu", 1.312, 1.789, 7.597], ["Cu", 0.048, 0.007, 8.731], ["Cu", 1.308, 1.789, 10.047], ["Cu", 0.048, -0.022, 11.263], ["Cu", 1.332, 1.789, 12.595], ["Cu", 0.048, -0.044, 13.81], ["Cu", 1.312, 5.364, 7.597], ["Cu", 0.048, 3.57, 8.731], ["Cu", 1.316, 5.364, 10.047], ["Cu", 0.048, 3.6, 11.263], ["Cu", 1.292, 5.364, 12.595], ["Cu", 0.048, 3.621, 13.81], ["N", 0.048, 1.789, 14.065]]}, "notes_on_the_results": {"doubts": ["In r²SCAN the cover is unstable to its molecules at this coverage."]}, "run_times": ["r²SCAN relaxation of a bulk crystal, in VASP (1 atoms): 18 s on 16 vCPUs (AMD EPYC).", "r²SCAN bands of a bulk crystal, in VASP (1 atoms): 175 s on 16 vCPUs (AMD EPYC).", "PBEsol relaxation of a bulk crystal, in VASP, 2 runs (1 atoms): 5 to 10 s each on 16 vCPUs (AMD EPYC).", "PBEsol bands of a bulk crystal, in VASP (1 atoms): 83 s on 16 vCPUs (AMD EPYC).", "RPBE relaxation of a bulk crystal, in VASP, 2 runs (1 atoms): 6 to 14 s each on 16 vCPUs (AMD EPYC).", "RPBE bands of a bulk crystal, in VASP (1 atoms): 78 s on 16 vCPUs (AMD EPYC).", "PBEsol relaxation of a film, in VASP, 10 runs (6 to 13 atoms): 51 to 1,704 s each on 16 vCPUs (AMD EPYC, Intel Xeon).", "r²SCAN relaxation of a film, in VASP, 3 runs (6 to 13 atoms): 407 to 507 s each on 16 vCPUs (AMD EPYC, Intel Xeon).", "r²SCAN single point of a film, in VASP, 7 runs (6 to 13 atoms): 251 to 964 s each on 16 vCPUs (AMD EPYC, Intel Xeon).", "r²SCAN bands of a film, in VASP, 2 runs (6 to 13 atoms): 2,262 to 5,469 s each on 16 vCPUs (AMD EPYC, Intel Xeon).", "r²SCAN single point of a bulk crystal, in VASP (1 atoms): 209 s on 16 vCPUs (AMD EPYC).", "PBEsol bands of a film, in VASP, 2 runs (6 to 13 atoms): 800 to 1,526 s each on 16 vCPUs (AMD EPYC).", "PBEsol single point of a bulk crystal, in VASP (1 atoms): 167 s on 16 vCPUs (AMD EPYC).", "RPBE bands of a film, in VASP, 2 runs (6 to 13 atoms): 725 to 1,149 s each on 16 vCPUs (AMD EPYC).", "RPBE single point of a bulk crystal, in VASP (1 atoms): 144 s on 16 vCPUs (AMD EPYC).", "PBEsol relaxation of a film, in VASP, which ended unfinished (13 atoms): 2,935 s on 16 vCPUs (AMD EPYC).", "r²SCAN relaxation of a molecule, in VASP, 2 runs (2 atoms): 21 to 35 s each on 16 vCPUs (AMD EPYC).", "r²SCAN single point of a molecule, in VASP (2 atoms): 20 s on 16 vCPUs (AMD EPYC).", "PBEsol single point of a film, in VASP (6 atoms): 209 s on 16 vCPUs (AMD EPYC).", "PBEsol relaxation of a molecule, in VASP, 2 runs (2 atoms): 8 to 25 s each on 16 vCPUs (AMD EPYC, Intel Xeon).", "PBEsol single point of a molecule, in VASP (2 atoms): 11 s on 16 vCPUs (AMD EPYC).", "RPBE single point of a film, in VASP (6 atoms): 251 s on 16 vCPUs (AMD EPYC).", "RPBE relaxation of a molecule, in VASP, 2 runs (2 atoms): 7 to 18 s each on 16 vCPUs (AMD EPYC, Intel Xeon).", "RPBE single point of a molecule, in VASP (2 atoms): 19 s on 16 vCPUs (AMD EPYC)."]}